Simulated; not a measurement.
{"formula": "KUSiO5", "space_group": "C2/c", "property": "refractive index and optical absorption", "method": {"name": "r²SCAN+U by independent particles, moved to HSE06's gap, without excitons, local fields, phonons or spin–orbit coupling", "program": "dft", "known_error": "We have no test on magnets, and in our tests on 54 other crystals with direct gaps over 1.2 eV, it missed the refractive index measured below the gap by 3% on average."}, "notes": ["In a magnet one shift for all transitions is crude, and those within an ion's own shell, which colour many such crystals, are missing. With uranium, spin–orbit coupling could lower the edge by anything from almost nothing to about 1.2 eV, and no value from this spectrum is corrected for that. If p, d or f levels of uranium form a band edge, spin–orbit coupling mixes them, which can brighten a weak or forbidden transition, though not one that parity forbids, and can shrink the spread between polarisations. r²SCAN+U misplaces the f levels of uranium, so the transitions from or to them are unreliable.", "Spin–orbit coupling, which is left out, splits a partly filled f shell, and may change the gap and this spectrum markedly.", "The onsets share the error of HSE06's gap. We have no test on such magnets, and in our tests on four magnetic dioxides of actinides HSE06 missed the measured gap by 0.3 eV on average.", "Coordinates of k are in the reciprocal axes of the conventional cell.", "The remaining notes are on the crystal's structure and ground state.", "The ground state's moments on uranium are the spins alone, without the orbital moments that spin–orbit coupling brings. The real moments on uranium, and their order, may be quite different, or they may vanish.", "In our tests on UO₂, CeO₂ and CeF₃, the gap in r²SCAN+U was about 1 to 3 eV too narrow (against the measured gaps in Chen and Kaltsoyannis, J. Phys. Chem. C 126, 11426, 2022; Lukens et al., Chemical Science, 2023; and Itoh et al., Journal of Luminescence, 2009).", "With spin–orbit coupling a gap in r²SCAN+U is usually too narrow, so it needn't be nearer the real one than the gap without.", "r²SCAN+U can choose the wrong magnetic order, or give one to a crystal that really has none."], "values": {"refractive_index_at_long_wavelengths": 1.81, "electronic_permittivity": 3.29, "refractive_index_at_589_nm": 1.85, "refractive_index_at_589_nm_by_polarisation": {"at 14° from a": 1.8, "along b": 1.84, "at 11° from c": 1.9}, "birefringence_at_long_wavelengths": 0.091, "birefringence_at_589_nm": 0.097, "abbe_number": 33, "onset_of_direct_absorption_at_1_per_μm_eV": 4.94, "onset_above_band_gap_eV": 1.01, "onset_of_direct_absorption_at_10_per_μm_eV": 5.18, "direct_absorption_at_589_nm_per_μm": 0, "efficiency_of_an_ideal_solar_cell_0.5_μm_thick_by_direct_absorption_percent": 0.0}, "structure": {"cell": {"a": 7.194, "b": 9.441, "c": 7.887, "beta": 115.3}, "sites": [["K", "4e", 0, 0.3375, 0.25], ["U", "4a", 0, 0, 0], ["Si", "4e", 0, 0.687, 0.25], ["O", "4e", 0, 0.0693, 0.25], ["O", "8f", 0.0836, 0.2117, 0.6271], ["O", "8f", 0.185, 0.4176, 0.8885]], "relaxed_in": "r²SCAN+U (U = 1 eV on uranium)", "starting_structure": "a calculated one from the Alexandria database"}, "ground_state": {"method": "r²SCAN+U", "program": "dft", "energy_above_hull_meV_per_atom": 42, "magnetic_order": "antiferromagnetic"}, "notes_on_the_results": {"notes": ["Every transition is moved up by 1.34 eV, which makes the least direct gap 3.94 eV, as in HSE06. That is also its band gap.", "The transition across r²SCAN+U's least direct gap, at the zone-boundary point k = (0.5, 0.5, 0), is forbidden or nearly so: its Kane energy 2|p|²/m is under 0.01 eV. No transition at that point up to 3.0 eV higher has a mean Kane energy of 1 eV.", "Direct absorption that is under 1 per μm, but can still matter in a thick piece, begins at the least direct gap of 3.94 eV.", "Some polarisation reaches 1 per μm at 4.89 eV, and at 4.97 eV all of them do, a spread of 0.08 eV. The first polarisation lies along a and the last along b, 90° apart.", "Up to 11 eV, the mean ε₂, smoothed by 0.1 eV, has peaks of 2.8 at 5.6 eV, 2.3 at 6.5 eV, 2.6 at 8.7 eV and 2.7 at 9.4 eV."]}, "run_times": {"this_property": ["HSE06 single point with band energies, 2 runs (16 atoms, 30 k-points, spin-polarised): 4.2 min (bands at 9 k-points) and 4.8 min (bands at 7 k-points) on 16 vCPUs (Intel Xeon).", "PBEsol+U single point, 2 runs (16 atoms, 12 k-points, spin-polarised): 7 to 17 s each on 4 vCPUs (Intel Xeon).", "PBEsol+U search for the lowest filling of the orbitals (16 atoms, 12 k-points, spin-polarised, light settings): 22 s on 4 vCPUs (Intel Xeon).", "r²SCAN+U single point with independent-particle optics, 2 runs (16 atoms, 160 k-points, spin-polarised): 1.9 min (1 k-point for the optics, 51 empty bands) and 25 min (75 empty bands, k·p interpolation between the k-points) on 16 vCPUs (Intel Xeon).", "Together these used 9.7 vCPU-hours."]}}